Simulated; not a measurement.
{"formula": "PuBr3Cl", "space_group": "Imma", "property": "electric field gradients and quadrupole couplings", "method": {"name": "r²SCAN+rVV10", "program": "dft", "known_error": "In our tests on 74 crystals, none a known magnet or with a U, 83 quadrupole couplings lay typically 10% from the measured ones, but small ones can be far off, and in four salts with nearly degenerate d orbitals Fe's Mössbauer splittings were mostly 1.6 to 3 times too large."}, "notes": ["The gradients are for atoms at rest. Vzz is the tensor's principal value of largest size. A coupling is the size of eQVzz/h, for the isotope's tabulated quadrupole moment Q (Stone, IAEA, INDC(NDS)-0833, 2021). A site's number counts its element's sites in the structure's order.", "Spin–orbit coupling is left out, which can move the gradients at and beside Pu. In our tests it moved some heavy elements' by next to nothing, and Bi's in Bi₂Se₃ by over half.", "The gradients are those of the magnetic state, whose order, uneven filling of the orbitals or slight distortion can give a site a gradient or an asymmetry that the structure's symmetry forbids. Where it makes a site's atoms differ, the largest is given. An NQR line leaves out the hyperfine field of that order, which would split it.", "The remaining notes are on the crystal's structure and ground state.", "A partly filled 5f shell has several states in r²SCAN, and a calculation can end in one that is up to 0.1 eV per atom above the lowest, with another gap and another ranking of the magnetic orders.", "r²SCAN puts the filled 5f levels of plutonium too high and the empty ones too low, so the real gap may be much wider than r²SCAN's, as it was by 1.5 to 2 eV in our tests of three dioxides.", "With spin–orbit coupling a gap in r²SCAN+rVV10 is usually too narrow, so it needn't be nearer the real one than the gap without.", "r²SCAN+rVV10 can choose the wrong magnetic order, or give one to a crystal that really has none."], "caution": "The crystal's structure or ground state is in some doubt; see the notes after the results.", "structure": {"cell": {"a": 8.44, "b": 9.073, "c": 8.646}, "sites": [["Pu", "4c", 0.25, 0.25, 0.25], ["Br", "4e", 0, 0.25, 0.0324], ["Br", "8g", 0.25, 0.5427, 0.25], ["Cl", "4e", 0, 0.25, 0.4431]], "relaxed_in": "r²SCAN+rVV10", "starting_structure": "a calculated one from the Alexandria database"}, "values": {"sites": {"Pu": {"Vzz_1e21_V_per_m2": null}, "Br1": {"Vzz_1e21_V_per_m2": -16.0, "asymmetry": 0.14, "isotope": "79Br", "quadrupole_coupling_size_MHz": 119, "highest_NQR_line_MHz": 59.8}, "Br2": {"Vzz_1e21_V_per_m2": 11.2, "asymmetry": 0.74, "isotope": "79Br", "quadrupole_coupling_size_MHz": 83.9, "highest_NQR_line_MHz": 45.7}, "Cl": {"Vzz_1e21_V_per_m2": -7.1, "asymmetry": 0.34, "Vzz_axis": "along b", "isotope": "35Cl", "quadrupole_coupling_size_MHz": 14.0, "highest_NQR_line_MHz": 7.15}}}, "ground_state": {"method": "r²SCAN+rVV10", "program": "dft", "energy_above_hull_meV_per_atom": 46, "magnetic_order": "antiferromagnetic", "kind_of_order_is_decided_in_this_method": false}, "notes_on_the_results": {"notes": ["In 10²¹ V/m², Vzz comes out as +27.8 (asymmetry 0.23) at Pu. That isn't given as a value, since the f shell may be partly filled, and this calculation can't be relied on for which of its orbitals are filled.", "By Löwdin's projections, Cl's p orbital along the axis of Vzz holds 1.83 electrons, and the two across it 1.72 each on average. These counts move charge from anions to cations, so they compare only between sites with like neighbours, and to about 0.03 electron. In our tests an imbalance of under 0.2 electron followed the gradient poorly.", "The remaining notes are on the crystal's structure and ground state.", "The ground state's moments on plutonium are the spins alone, without the orbital moments that spin–orbit coupling brings. The real moments on plutonium, and their order, may be quite different, or they may vanish.", "The magnetic order is undecided, since the lowest states are too close to rank with confidence.", "The gap depends on the order: in r²SCAN+rVV10 and on the same k-points, another state, with a net moment of 4.0 μB per formula unit, has a gap that is 0.13 eV narrower."]}, "run_times": {"this_property": ["r²SCAN+rVV10 single point with electric field gradients (20 atoms, 64 k-points, spin-polarised): 79 s on 16 vCPUs (Intel Xeon).", "r²SCAN+rVV10 single point (20 atoms, 64 k-points, spin-polarised): 96 s on 16 vCPUs (Intel Xeon).", "Together these used 47 vCPU-minutes."]}}